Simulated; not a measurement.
{"formula": "C14H40Si6", "space_group": "P-1", "property": "refractive index and optical absorption", "method": {"name": "r²SCAN+rVV10 by independent particles, moved to HSE06's gap, without excitons, local fields, phonons or spin–orbit coupling", "program": "dft", "known_error": "In our tests on three crystals of molecules or rare-gas atoms the refractive index was 6 to 9% too high, partly because their relaxed cells are denser than the measured ones."}, "notes": ["The onsets rest on HSE06's gap, which is too narrow in such crystals, and leave out excitons, which lower a real edge and so take back much of that error, or reverse it. In our two tests, that gap lay 0.3 and 0.4 eV above the measured edge of absorption.", "The remaining notes are on the crystal's structure and ground state.", "In a crystal of molecules, the gap in r²SCAN+rVV10 was typically 35 to 45% narrower than by G₀W₀ in our tests."], "structure": {"cell": {"a": 8.38, "b": 8.236, "c": 9.02, "alpha": 103.08, "beta": 92.23, "gamma": 114.08}, "sites": [["Si", "2i", 0.078, 0.109, 0.4148], ["Si", "2i", 0.1029, 0.3147, 0.7642], ["Si", "2i", 0.3372, 0.1045, 0.6728], ["C", "2i", 0.0335, 0.3036, 0.3818], ["C", "2i", 0.0985, 0.291, 0.9665], ["C", "2i", 0.1257, 0.1213, 0.6267], ["C", "2i", 0.2586, 0.1046, 0.2995], ["C", "2i", 0.2825, 0.5486, 0.7759], ["C", "2i", 0.3678, 0.0612, 0.8651], ["C", "2i", 0.4611, 0.6849, 0.3344], ["H", "2i", 0.0023, 0.1559, 0.9729], ["H", "2i", 0.0078, 0.7205, 0.7405], ["H", "2i", 0.0647, 0.3957, 0.0375], ["H", "2i", 0.0675, 0.6747, 0.5551], ["H", "2i", 0.0681, 0.6827, 0.285], ["H", "2i", 0.1549, 0.4315, 0.4152], ["H", "2i", 0.2274, 0.3121, 0.0192], ["H", "2i", 0.2174, 0.0916, 0.1793], ["H", "2i", 0.2558, 0.6539, 0.8543], ["H", "2i", 0.2471, 0.9607, 0.8917], ["H", "2i", 0.2956, -0.0071, 0.3033], ["H", "2i", 0.294, 0.5819, 0.6652], ["H", "2i", 0.3365, 0.9446, 0.5549], ["H", "2i", 0.3537, 0.7231, 0.3648], ["H", "2i", 0.3771, 0.2347, 0.34], ["H", "2i", 0.4109, 0.5611, 0.8214], ["H", "2i", 0.4149, 0.1878, 0.9583], ["H", "2i", 0.4675, 0.0076, 0.8662], ["H", "2i", 0.4141, 0.5831, 0.2225], ["H", "2i", 0.4843, 0.6173, 0.4185]], "relaxed_in": "r²SCAN+rVV10", "starting_structure": "a measured one from the Crystallography Open Database"}, "values": {"refractive_index_at_long_wavelengths": 1.64, "electronic_permittivity": 2.71, "refractive_index_at_589_nm": 1.66, "refractive_index_at_589_nm_by_polarisation": {"at 31° from a": 1.66, "at 35° from c": 1.67, "at 56° from c": 1.67}, "birefringence_at_long_wavelengths": 0.014, "birefringence_at_589_nm": 0.015, "abbe_number": 48, "onset_of_direct_absorption_at_1_per_μm_eV": 6.25, "onset_above_band_gap_eV": 0.19, "onset_of_direct_absorption_at_10_per_μm_eV": 7.45, "direct_absorption_at_589_nm_per_μm": 0, "efficiency_of_an_ideal_solar_cell_0.5_μm_thick_by_direct_absorption_percent": 0.0}, "ground_state": {"method": "r²SCAN+rVV10", "program": "dft", "energy_above_hull_meV_per_atom": 52, "magnetic_order": "none"}, "notes_on_the_results": {"notes": ["Every transition is moved up by 0.88 eV, which makes the least direct gap 6.06 eV, as in HSE06. That is also its band gap.", "The transition across r²SCAN+rVV10's least direct gap, at Γ, is weak: its Kane energy 2|p|²/m is 0.63 eV, as a mean over polarisations. The first transition at that point whose mean Kane energy is 1 eV or more lies 1.89 eV higher.", "Some polarisation reaches 1 per μm at 6.09 eV, and at 6.82 eV all of them do, a spread of 0.73 eV. The first polarisation lies at 40° from c and the last at 34° from b, 83° apart.", "Up to 13 eV, the mean ε₂, smoothed by 0.1 eV, has peaks of 4.5 at 9.7 eV and 4.2 at 10.9 eV.", "The remaining notes are on the crystal's structure and ground state.", "Its volume ends 7% smaller than in the measured structure from which it began. The calculation leaves out thermal and zero-point expansion."]}, "run_times": {"this_property": ["HSE06 single point with band energies (60 atoms, 12 k-points, bands at 6 k-points): 32 s on 16 vCPUs (AMD EPYC).", "r²SCAN+rVV10 single point with independent-particle optics (60 atoms, 36 k-points, 198 bands, k·p interpolation between the k-points): 45 s on 16 vCPUs (AMD EPYC).", "r²SCAN+rVV10 single point with independent-particle optics (60 atoms, 36 k-points, 1 k-point for the optics, 95 empty bands): 49 s on 16 vCPUs (Intel Xeon).", "Together these used 34 vCPU-minutes."]}}